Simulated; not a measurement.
{"formula": "Ba2LaBiO6", "space_group": "R-3", "property": "refractive index and optical absorption", "method": {"name": "r²SCAN by independent particles, moved to HSE06's gap, without excitons, local fields, phonons or spin–orbit coupling", "program": "dft", "known_error": "In our tests on 54 crystals with direct gaps over 1.2 eV, it missed the refractive index measured below the gap by 3% on average, while Abbe numbers were about a quarter too high, and absorption near the edge was often only half the measured."}, "notes": ["If p, d or f levels of Bi form a band edge, spin–orbit coupling mixes them, which can brighten a weak or forbidden transition, though not one that parity forbids. r²SCAN misplaces the f levels of La, so the transitions from or to them are unreliable.", "The onsets share the error of HSE06's gap. In our tests on 150 semiconductors to which it gave 1 to 4 eV, HSE06 missed the measured gap by 0.3 eV on average, and was up to about 1 eV too narrow in ionic ones.", "Coordinates of k are in the reciprocal axes of the conventional cell.", "The remaining notes are on the crystal's structure and ground state.", "The gap in r²SCAN is typically 20 to 30% too narrow, by our tests."], "values": {"refractive_index_at_long_wavelengths": 2.03, "electronic_permittivity": 4.14, "refractive_index_at_589_nm": 2.09, "refractive_index_at_589_nm_by_polarisation": {"across c": 2.1, "along c": 2.07}, "birefringence_at_long_wavelengths": 0.03, "birefringence_at_589_nm": 0.033, "abbe_number": 24, "onset_of_direct_absorption_at_1_per_μm_eV": 4.01, "onset_above_band_gap_eV": 0.36, "onset_of_direct_absorption_at_10_per_μm_eV": 4.32, "direct_absorption_at_589_nm_per_μm": 0, "efficiency_of_an_ideal_solar_cell_0.5_μm_thick_by_direct_absorption_percent": 0.1}, "structure": {"cell": {"a": 6.264, "c": 15.058}, "sites": [["Ba", "6c", 0, 0, 0.2532], ["La", "3a", 0, 0, 0], ["Bi", "3b", 0, 0, 0.5], ["O", "18f", 0.0236, 0.4466, 0.2471]], "relaxed_in": "r²SCAN", "starting_structure": "a guess, made by putting other elements into another crystal's structure, and relaxing or resizing it with learned potentials"}, "ground_state": {"method": "r²SCAN", "program": "dft", "energy_above_hull_meV_per_atom": 0, "magnetic_order": "none"}, "notes_on_the_results": {"notes": ["Every transition is moved up by 1.01 eV, which makes the least direct gap 3.82 eV, as in HSE06. The band gap in HSE06 is 3.65 eV, and without phonons nothing is absorbed between the two.", "The transition across r²SCAN's least direct gap, at the zone-boundary point k = (0, 0.5, 1), is forbidden or nearly so: its Kane energy 2|p|²/m is under 0.01 eV. The first transition at that point whose mean Kane energy is 1 eV or more lies 2.72 eV higher.", "The polarisations' onsets lie close together: their spread, from where one reaches 1 per μm to where all do, is 0.04 eV.", "Up to 11 eV, the mean ε₂, smoothed, has peaks of 4.1 at 4.8 eV, 0.43 at 6.3 eV and 8.2 at 7.9 eV.", "Spin–orbit coupling, which is left out, narrows the band gap by 0.06 eV, but hardly changes the least direct one."]}, "run_times": {"this_property": ["HSE06 single point with band energies (10 atoms, 4×4×4 k-mesh, bands at 1 k-point): 19 s on 16 vCPUs (AMD EPYC).", "r²SCAN single point with independent-particle optics, 2 runs (10 atoms, 98 k-points): 14 s (1 k-point for the optics, 40 empty bands) and 4.7 min (57 empty bands) on 4 vCPUs (AMD EPYC).", "Together these used 25 vCPU-minutes."]}}